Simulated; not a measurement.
{"formula": "Gd2Ge2O7", "space_group": "P1", "property": "magnetic ground state among collinear orders", "method": {"name": "r²SCAN", "program": "dft", "known_error": "On compounds whose moments are Gd's in our tests, it told rightly whether a magnet has a net moment or is an antiferromagnet in 74 of 88, and gave a net moment to 14 of the 68 antiferromagnets. Its competing phases and elements may have used one too. Put on one zero, their energies agreed within 0.13 meV per atom in nine of ten, but about one magnetic run in fifty ended in another state."}, "notes": ["The moments are spins alone, and a site's is that within a sphere whose radius is about 0.4 of its atom's shortest bond.", "A label such as Gd1 counts that element's sites, in the structure's order.", "A real form can lie above another if it is made at high pressure or temperature. DFT can also misrank two forms, as r²SCAN puts rutile above anatase, and hcp Co above bcc.", "The gap in r²SCAN is typically 20 to 30% too narrow, by our tests."], "caution": "Some of these results are doubtful; see the notes after them.", "structure": {"cell": {"a": 6.802, "b": 6.856, "c": 18.478, "alpha": 88.43, "beta": 86.07, "gamma": 88.3}, "sites": [["Gd", "1a", 0, 0, 0], ["Gd", "1a", 0.0279, 0.3352, 0.3215], ["Gd", "1a", 0.1234, 0.2576, 0.82], ["Gd", "1a", 0.3012, 0.7467, 0.5108], ["Gd", "1a", 0.4003, 0.3526, 0.6492], ["Gd", "1a", 0.4252, 0.4374, 0.1737], ["Gd", "1a", 0.5026, 0.0146, 0.3043], ["Gd", "1a", 0.7007, 0.5254, 0.0014], ["Gd", "1a", 0.8077, 0.4798, 0.498], ["Gd", "1a", 0.8227, 0.7858, 0.8211], ["Gd", "1a", 0.9035, 0.0914, 0.6496], ["Gd", "1a", 0.9176, 0.6962, 0.1696], ["Ge", "1a", 0.0222, 0.8426, 0.3565], ["Ge", "1a", 0.2058, 0.4997, 0.9945], ["Ge", "1a", 0.2726, 0.7465, 0.8515], ["Ge", "1a", 0.2874, 0.2404, 0.4919], ["Ge", "1a", 0.3976, 0.8857, 0.699], ["Ge", "1a", 0.4238, 0.899, 0.121], ["Ge", "1a", 0.5408, 0.5456, 0.3321], ["Ge", "1a", 0.5506, 0.0376, 0.9693], ["Ge", "1a", 0.6179, 0.2854, 0.8274], ["Ge", "1a", 0.7014, 0.984, 0.4698], ["Ge", "1a", 0.8944, 0.2271, 0.1683], ["Ge", "1a", 0.93, 0.555, 0.6562], ["O", "1a", 0.0062, 0.6707, 0.2906], ["O", "1a", 0.0142, 0.6579, 0.0283], ["O", "1a", 0.0472, 0.5868, 0.5706], ["O", "1a", 0.0267, 0.7622, 0.446], ["O", "1a", 0.0654, 0.3698, 0.6999], ["O", "1a", 0.0866, 0.313, 0.9545], ["O", "1a", 0.1021, 0.595, 0.8197], ["O", "1a", 0.1061, 0.338, 0.4399], ["O", "1a", 0.0875, 0.3796, 0.1907], ["O", "1a", 0.1087, 0.9389, 0.88], ["O", "1a", 0.1699, 0.0299, 0.322], ["O", "1a", 0.1815, 0.017, 0.7271], ["O", "1a", 0.21, 0.1032, 0.5705], ["O", "1a", 0.2567, 0.7288, 0.1549], ["O", "1a", 0.3475, 0.9836, 0.0307], ["O", "1a", 0.3652, 0.6336, 0.9298], ["O", "1a", 0.3614, 0.6921, 0.6446], ["O", "1a", 0.3923, 0.3588, 0.3009], ["O", "1a", 0.4111, 0.7256, 0.381], ["O", "1a", 0.3907, 0.4289, 0.05], ["O", "1a", 0.4333, 0.3574, 0.7719], ["O", "1a", 0.4356, 0.4258, 0.5216], ["O", "1a", 0.4571, 0.1515, 0.8916], ["O", "1a", 0.4753, 0.8028, 0.7902], ["O", "1a", 0.454, 0.0886, 0.1786], ["O", "1a", 0.4528, 0.0725, 0.4443], ["O", "1a", 0.5666, 0.0553, 0.6652], ["O", "1a", 0.6101, 0.6726, 0.2482], ["O", "1a", 0.6373, 0.7679, 0.5137], ["O", "1a", 0.6419, 0.7704, 0.0934], ["O", "1a", 0.7201, 0.1893, 1.0016], ["O", "1a", 0.7315, 0.4396, 0.3803], ["O", "1a", 0.7143, 0.8452, 0.9411], ["O", "1a", 0.7347, 0.4093, 0.6327], ["O", "1a", 0.7359, 0.4723, 0.8676], ["O", "1a", 0.7564, 0.4102, 0.1238], ["O", "1a", 0.7874, 0.1762, 0.2544], ["O", "1a", 0.7849, 0.9775, 0.3761], ["O", "1a", 0.8032, 0.1419, 0.526], ["O", "1a", 0.8082, 0.1264, 0.7936], ["O", "1a", 0.8567, 0.769, 0.6984], ["O", "1a", 0.971, 0.0194, 0.1221]], "relaxed_in": "r²SCAN", "starting_structure": "a measured one from the Crystallography Open Database"}, "values": {"magnetic_order": "ferrimagnetic", "kind_of_order_is_decided_in_this_method": false, "net_moment_μB_per_formula_unit": 0.0, "site_moments_μB": {"Gd1": 6.85, "Gd2": -6.86, "Gd3": -6.87, "Gd4": -6.86, "Gd5": 6.86, "Gd6": 6.87, "Gd7": -6.86, "Gd8": -6.87, "Gd9": 6.86, "Gd10": -6.85, "Gd11": 6.88, "Gd12": 6.88}, "list_of_orders": [{"order": "spins opposed in all of the Gd3–Gd5 pairs at 3.62 Å, all of the Gd1–Gd12 pairs at 3.73 Å, none of the Gd12–Gd8 pairs at 3.76 Å, all of the Gd10–Gd8 pairs at 3.79 Å, none of the Gd6–Gd7 pairs at 4.75 Å and none of the Gd4–Gd5 pairs at 5.02 Å", "energy_meV_per_magnetic_atom": -1.0}, {"order": "spins opposed in all of the Gd3–Gd5 pairs at 3.62 Å, all of the Gd1–Gd12 pairs at 3.73 Å, all of the Gd12–Gd8 pairs at 3.76 Å, all of the Gd10–Gd8 pairs at 3.79 Å, none of the Gd6–Gd7 pairs at 4.75 Å and none of the Gd4–Gd5 pairs at 5.02 Å", "energy_meV_per_magnetic_atom": -1.0}, {"order": "spins opposed in all of the Gd3–Gd5 pairs at 3.62 Å, all of the Gd1–Gd12 pairs at 3.73 Å, none of the Gd12–Gd8 pairs at 3.76 Å, none of the Gd10–Gd8 pairs at 3.79 Å, none of the Gd6–Gd7 pairs at 4.75 Å and none of the Gd4–Gd5 pairs at 5.02 Å", "energy_meV_per_magnetic_atom": -1.0}, {"order": "the ground state's order (spins opposed in all of the Gd3–Gd5 pairs at 3.62 Å, none of the Gd1–Gd12 pairs at 3.73 Å, all of the Gd12–Gd8 pairs at 3.76 Å, none of the Gd10–Gd8 pairs at 3.79 Å, all of the Gd6–Gd7 pairs at 4.75 Å and all of the Gd4–Gd5 pairs at 5.02 Å)", "energy_meV_per_magnetic_atom": -0.8}, {"order": "parallel spins", "energy_meV_per_magnetic_atom": 0}]}, "ground_state": {"method": "r²SCAN", "program": "dft", "energy_above_hull_meV_per_atom": 8}, "notes_on_the_results": {"notes": ["By their coarse meshes of k-points, the list's energies can be several meV off.", "The crystal lies 8 meV per atom above another structure of this formula, one from OQMD in space group P4_12_12.", "The magnetic order is undecided, since the lowest states are too close to rank with confidence. One of them has a net moment of 2.3 μB per formula unit, and the values are for another. Its opposed Gd moments are equal, as in an antiferromagnet, and it counts as ferrimagnetic only because no symmetry relates their sites. Spins are opposed in all of the Gd3–Gd5 pairs at 3.62 Å and in all of the Gd6–Gd8 pairs at 3.63 Å.", "No state is clearly lower than this one, of those found from 44 collinear starts. The list's distances and energies, per Gd, are from rougher runs with fewer k-points, on the structure relaxed from parallel spins. With the full k-points, and relaxed only where that promised a gain, this state lies 0.8 meV per Gd below parallel spins. Relaxing this order promised next to no gain, so its structure is the one to which the parallel start relaxed. In the rougher runs, an opposed order at −0.8 meV per Gd has a gap in r²SCAN that is 0.06 eV wider than parallel spins'. The list leaves out further states, from −1.0 up."]}}